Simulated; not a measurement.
{"formula": "BaSi2O5", "space_group": "C2/c", "property": "point defect", "of": {"defect": "K on Ba's site", "site": ["Ba", "8f", 0.1638, 0.4523, 0.4362]}, "method": {"name": "DD-RSH-CAM supercell at one k-point, with the atoms held where r²SCAN left them after a search in PBEsol, and corrected for its size", "program": "VASP 6.6.1, with our DFT code for the band gap and the permittivities, and pydefect 0.10.1 for the correction", "known_error": "Four deep acceptors' levels were 0.4 to 1.2 eV deeper than measured."}, "notes": ["Charges from +1 to −1 were calculated, in a supercell of 96 atoms whose images lie 9.3 Å apart. There, at one mean-value k-point, away from Γ, VASP relaxed nine defect structures with PBEsol, and then, with r²SCAN, the best at each charge that the defect held. A relaxation stops, often at its first step in the second functional, once it is predicted to gain under 4 meV more in the first or 8 meV in the second, and that gain is counted. One that runs out of steps may have up to 50 meV left. The size correction (after Kumagai and Oba) uses a static permittivity of 6.7 to 9.2 by axis. Of two sites it is on the one that is lowest at a charge of −1, by 0.26 eV in PBEsol. Its other charges were started only there, and on another site its levels may differ.", "Only the nearest neighbours are listed, so longer bonds may be left out.", "In our tests on nine oxides of Zn, Cd or main-group metals, DD-RSH-CAM's gap was always wider than the measured one, by 0.7 eV on average. So this gap may be too wide, and levels may lie nearer one edge or both than is given.", "The remaining notes are on the crystal's structure and ground state.", "The gap in r²SCAN is typically 20 to 30% too narrow, by our tests."], "caution": "Some of these results are doubtful; see the notes after them.", "structure": {"cell": {"a": 23.231, "b": 4.657, "c": 13.655, "beta": 97.53}, "sites": [["Ba", "4a", 0, 0, 0], ["Ba", "8f", 0.1638, 0.4523, 0.4362], ["Si", "8f", 0.0664, 0.1069, 0.7711], ["Si", "8f", 0.1022, 0.4116, 0.1504], ["Si", "8f", 0.237, 0.3758, 0.1795], ["O", "4e", 0, 0.77, 0.25], ["O", "8f", 0.0705, 0.4665, 0.5498], ["O", "8f", 0.0693, 0.1217, 0.1807], ["O", "8f", 0.0864, 0.0064, 0.3789], ["O", "8f", 0.1077, 0.3792, 0.7476], ["O", "8f", 0.1687, 0.322, 0.1355], ["O", "8f", 0.2297, 0.0072, 0.9061], ["O", "8f", 0.2369, 0.4354, 0.7806]], "relaxed_in": "r²SCAN", "starting_structure": "a measured one from the Crystallography Open Database"}, "values": {"host_band_gap_eV": 9.13, "stable_charges": [0, -1], "further_charges_may_be_stable": true, "transition_levels": [{"charges": "0/-1", "above_valence_band_eV": 2.78, "below_conduction_band_eV": 6.34}]}, "ground_state": {"method": "r²SCAN", "program": "our DFT code", "energy_above_hull_meV_per_atom": 0, "magnetic_order": "none"}, "notes_on_the_results": {"notes": ["VASP then ran DD-RSH-CAM on three of the defect's structures and on the perfect cell, with the atoms held. Those are the states that were stable in r²SCAN or might become so, and the hybrid hasn't tested any other charge. The valence-band top is the perfect cell's highest level, moved by r²SCAN's step from its k-point to the true top, and the gap of 9.1 eV is DD-RSH-CAM's by our DFT code. DD-RSH-CAM's share of exact exchange falls from 100% at short range to 38% at long range, which is the inverse of the crystal's electronic permittivity, and is half way between at 0.4 Å.", "As the Fermi level rises through the gap, the defect's charge goes from 0 to −1. (0/−1) lies 2.78 eV above the valence-band top and 6.34 eV below the conduction-band bottom. No positive state was found to be stable in the gap (but no starting structure put a second hole into the first one's distortion).", "Counting from the valence-band top, the study from r²SCAN's energies, in HSE06's gap of 6.6 eV, has (0/−1) at 1.79 eV. That puts (0/−1) 4.78 eV below HSE06's conduction-band bottom. That study's energy at a charge of 0 isn't plain r²SCAN's, whose self-interaction tends to spread a carrier. The trapped hole's energy is taken from its orbital, as calculated in the same structure without that carrier.", "At a charge of −1, it has 8 O at 2.75 to 3.33 Å, where Ba had 9 O at 2.69 to 3.18 Å (of which 1 O is now 3.44 Å away). At a charge of 0, with one unpaired electron and 90% of the atoms' spin on one O, it has 8 O at 2.77 to 3.14 Å, where Ba had 9 O at 2.69 to 3.18 Å (of which 1 O is now 3.40 Å away).", "At a charge of 0, DD-RSH-CAM leaves a force of 1.4 eV/Å, net of any in the perfect cell, on an atom, so that state might gain up to some tenths of an eV by relaxing. With self-interaction taken out, the study in r²SCAN traps a hole 1.79 eV from the valence-band top, at a charge of 0. Methods can differ by half an eV or more on such a carrier, even on one structure.", "Another form of this crystal is 5 meV per atom lower, so this one may be unstable to a distortion that this supercell can't hold."]}, "run_times": {"this_property": ["Our DFT code, r²SCAN DFPT permittivity and Born charges with their ground state (48 atoms, 15 k-points, further k-points of its own for the field's response): 22 s on 16 vCPUs (AMD EPYC 9R05).", "Our DFT code, RPA@r²SCAN dielectric matrix at one q-point with its ground state (48 atoms, 3 k-points, 3,055 empty bands, 100 eV screening cutoff): 7.0 min on 16 vCPUs (AMD EPYC).", "Our DFT code, DD-RSH-CAM single point (48 atoms, 10 k-points): 3.5 min on 32 vCPUs (AMD EPYC).", "Our DFT code, r²SCAN single point (48 atoms, 15 k-points): 13 s on 16 vCPUs (AMD EPYC).", "Our DFT code, HSE06 single point (48 atoms, 10 k-points): 2.6 min on 32 vCPUs (AMD EPYC).", "Our DFT code, r²SCAN single point with band energies (48 atoms, 48 k-points, bands at 4 k-points): 21 s on 16 vCPUs (AMD EPYC).", "Our DFT code, r²SCAN DFPT Γ-point phonons, permittivity and Born charges with their ground state (48 atoms, 15 k-points, further k-points of its own for the field's response): 2.3 min on 16 vCPUs (AMD EPYC).", "pydefect, finite-size charge corrections, 19 runs: 2 to 3 s each on 4 vCPUs, summing to 46 s.", "Its runs, timed or not, include those on the perfect crystal, and the semilocal search for the defect's structures."]}}